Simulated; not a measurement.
{"formula": "Sc2S3", "space_group": "C2/m", "property": "point defect", "of": {"defect": "F on S's site", "site": ["S", "4i", 0.2622, 0, 0.7556]}, "method": {"name": "DD-RSH-CAM supercell at one k-point, with the atoms held where r²SCAN left them after a search in PBEsol, and corrected for its size", "program": "VASP 6.6.1, with our DFT code for the band gap and the permittivities, and pydefect 0.10.1 for the correction", "known_error": "Seventeen donors' levels were 0.19 eV from measured ones on average, but the six deeper than 0.1 eV were 0.4 off and the worst 1.7."}, "notes": ["Charges from +1 to −1 were calculated, in a supercell of 50 atoms whose images lie 10.4 Å apart. There, at one mean-value k-point, away from Γ, VASP relaxed eleven defect structures with PBEsol, and then, with r²SCAN, the best at each charge that the defect held. A relaxation stops, often at its first step in the second functional, once it is predicted to gain under 4 meV more in the first or 8 meV in the second, and that gain is counted. One that runs out of steps may have up to 50 meV left. The size correction (after Kumagai and Oba) uses a static permittivity of 20 to 22 by axis. Of two sites it is on the one that is lowest at a charge of +1, by 0.11 eV in PBEsol. Its other charges were started only there, and on another site its levels may differ.", "Only the nearest neighbours are listed, so longer bonds may be left out.", "A shallow level's depth isn't the hybrid's own, since the model takes its mass and permittivity from the study in r²SCAN.", "The remaining notes are on the crystal's structure and ground state.", "The gap in r²SCAN is typically 20 to 30% too narrow, by our tests."], "caution": "Some of these results are doubtful; see the notes after them.", "values": {"host_band_gap_eV": 2.29, "stable_charges": [1, 0], "transition_levels": [{"charges": "+1/0", "above_valence_band_eV": 2.27, "below_conduction_band_eV": 0.01, "kind": "shallow donor"}]}, "structure": {"cell": {"a": 6.404, "b": 11.076, "c": 6.37, "beta": 109.55}, "sites": [["Sc", "2a", 0, 0, 0], ["Sc", "2d", 0, 0.5, 0.5], ["Sc", "4g", 0, 0.3328, 0], ["S", "4i", 0.2622, 0, 0.7556], ["S", "8j", 0.2487, 0.338, 0.7595]], "relaxed_in": "r²SCAN", "starting_structure": "a calculated one from the Materials Project"}, "ground_state": {"method": "r²SCAN", "program": "our DFT code", "energy_above_hull_meV_per_atom": 0, "magnetic_order": "none"}, "notes_on_the_results": {"notes": ["VASP then ran DD-RSH-CAM on two of the defect's structures and on the perfect cell, with the atoms held. Those are the states that were stable in r²SCAN or might become so, and the hybrid hasn't tested any other charge. The valence-band top is the perfect cell's highest level, moved by r²SCAN's step from its k-point to the true top, and the gap of 2.3 eV is DD-RSH-CAM's by our DFT code. DD-RSH-CAM's share of exact exchange falls from 100% at short range to 14% at long range, which is the inverse of the crystal's electronic permittivity, and is half way between at 0.4 Å.", "As the Fermi level rises through the gap, the defect's charge goes from +1 to 0. (+1/0) is shallow: no deeper state of its electron was found, and a hydrogen-like model with a calculated band mass of 0.47 free-electron masses binds it by roughly 0.015 eV. No negative state was found to be stable in the gap.", "Counting from the valence-band top, the study from r²SCAN's energies, in HSE06's gap of 1.9 eV, has (+1/0) shallow, about 0.015 eV from the conduction-band bottom by a hydrogen-like model.", "At a charge of +1, it has 3 Sc at 2.15 to 2.33 Å, where S had 4 Sc at 2.57 to 2.64 Å (of which 1 Sc is now 3.46 Å away), and lies 0.6 Å off the site.", "In DD-RSH-CAM some of the charge is in a band at a charge of 0, so that state is left out.", "At a charge of −1 the extra electrons spread widely from each of the search's usual starting structures that settled in PBEsol, whose conduction band lies too low. So four distorted starting structures were relaxed again at a k-point where that band lies 0.41 eV higher. None gave a settled structure with those electrons localised in the gap. A DX centre isn't ruled out.", "These further numbers aren't settled. A state at a charge of 0 isn't counted, since some of the charge is in a band. If it is counted, then by DD-RSH-CAM's own states, at +1 and 0, (+1/0) lies 0.03 eV inside the conduction band. The energy of so spread an electron depends on the cell. At its one k-point, the perfect crystal's lowest empty level lies 0.38 eV above the conduction-band bottom, and the electron gains up to 0.25 eV by exchange with itself.", "Another form of this crystal is 4 meV per atom lower, so this one may be unstable to a distortion that this supercell can't hold."]}, "run_times": {"this_property": ["Our DFT code, r²SCAN DFPT permittivity and Born charges with their ground state (10 atoms, 80 k-points, further k-points of its own for the field's response): 30 s on 16 vCPUs (AMD EPYC).", "Our DFT code, RPA@r²SCAN dielectric matrix at one q-point with its ground state (10 atoms, 3 k-points, 888 empty bands, 150 eV screening cutoff): 13 s on 16 vCPUs (AMD EPYC).", "Our DFT code, DD-RSH-CAM single point (10 atoms, 80 k-points): 81 s on 16 vCPUs (AMD EPYC).", "Our DFT code, DD-RSH-CAM's screened stand-in single point with band energies (10 atoms, 80 k-points, bands at 2 k-points): 1.9 min on 16 vCPUs (AMD EPYC).", "Our DFT code, r²SCAN single point (10 atoms, 36 k-points): 8 s on 4 vCPUs (AMD EPYC).", "Our DFT code, HSE06 single point with band energies (10 atoms, 80 k-points, bands at 2 k-points): 86 s on 16 vCPUs (AMD EPYC).", "Our DFT code, r²SCAN single point with band energies (10 atoms, 100 k-points, bands at 4 k-points): 8 s on 4 vCPUs (AMD EPYC).", "Our DFT code, r²SCAN DFPT Γ-point phonons, permittivity and Born charges with their ground state (10 atoms, 80 k-points, further k-points of its own for the field's response): 44 s on 16 vCPUs (AMD EPYC).", "pydefect, finite-size charge corrections, 11 runs: 2 to 3 s each on 4 vCPUs (AMD EPYC), summing to 23 s.", "Its runs, timed or not, include those on the perfect crystal, and the semilocal search for the defect's structures."]}}